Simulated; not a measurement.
{"formula": "KNaPdF6", "space_group": "P312", "property": "band gap", "method": {"name": "HSE06, without phonons or spin–orbit coupling, but for the values that name the coupling", "program": "dft", "known_error": "We have no test on such crystals, and in our tests on nine compounds of Pd, Pt or Ir without moments, none an oxide, fluoride or chloride, HSE06 missed the measured gap by 0.3 eV on average, either way."}, "notes": ["If this gap lies between the filled and the empty d levels of Pd, excitations within that shell can absorb light far below it."], "structure": {"cell": {"a": 5.629, "c": 5.488}, "sites": [["K", "1a", 0, 0, 0], ["Na", "1d", "1/3", "2/3", 0.5], ["Pd", "1f", "2/3", "1/3", 0.5], ["F", "6l", 0.3895, 0.0487, 0.6978]], "relaxed_in": "r²SCAN", "starting_structure": "a calculated one from the Alexandria database"}, "values": {"band_gap_eV": 4.67, "gap_type": "direct", "valence_top_at": "L", "conduction_bottom_at": "L", "least_direct_gap_eV": 4.67, "band_gap_with_spin_orbit_eV": 4.62}, "ground_state": {"method": "r²SCAN", "program": "dft", "energy_above_hull_meV_per_atom": 20, "band_gap_eV": 2.86, "magnetic_order": "none"}, "notes_on_the_results": {"notes": ["The gap with spin–orbit coupling is HSE06's, less the 0.05 eV that the coupling takes from the gap in r²SCAN on this structure."]}, "run_times": {"this_property": ["HSE06 single point with band energies (9 atoms, 80 k-points, bands at 3 k-points): 13 s on 16 vCPUs (AMD EPYC).", "r²SCAN+SOC single point with band energies (9 atoms, 80 k-points, with a search for the band edges over many further k-points): 8 s on 16 vCPUs (AMD EPYC).", "Together these used 5.6 vCPU-minutes.", "Of these, the runs added for a study of the band edges with spin–orbit coupling (methods run: r²SCAN+SOC) used 2.1 vCPU-minutes.", "A calculation may also rest on runs that weren't added for it."]}}